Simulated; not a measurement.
{"formula": "LaInO3", "space_group": "P2_1/m", "property": "elastic stiffness", "method": {"name": "r²SCAN, from the stresses under strains of about 1% with the atoms relaxed, at 0 K", "program": "dft", "known_error": "In our tests of r²SCAN on semiconductors and insulators without moments, the bulk modulus was typically 6% from the measured one (167 crystals), and the shear modulus 4%, mostly too high (57)."}, "notes": ["The constants are the independent ones, in Voigt's notation, with x along a and y in the plane of a and b.", "The first three moduli are a polycrystal's, as Hill's means of Reuss's and Voigt's bounds, and they give the sound speeds and the Debye temperature. The hydrostatic bulk modulus is a single crystal's, in the limit of zero pressure. The minimum conductivity is Cahill's estimate of what vibrations alone would carry in the same solid fully disordered, at high temperature, and isn't the crystal's.", "An elastically stable crystal can still have unstable vibrations.", "The remaining notes are on the crystal's structure and ground state.", "The gap in r²SCAN is typically 20 to 30% too narrow, by our tests."], "caution": "Some of these results are doubtful; see the notes after them.", "values": {"bulk_modulus_GPa": 91.4, "shear_modulus_GPa": 42.5, "young_modulus_GPa": 110, "poisson_ratio": 0.3, "elastically_stable": true, "elastic_constants_GPa": {"C11": 136, "C12": 98.7, "C13": 71.9, "C22": 219, "C23": 82.6, "C33": 140, "C44": 61.2, "C55": 36.6, "C66": 58.0, "C15": 33.0, "C25": 21.2, "C35": 36.9, "C46": 9.0}, "density_g_per_cm3": 6.14, "hydrostatic_bulk_modulus_GPa": 71.5, "bulk_modulus_bounds_GPa": [71.5, 111], "shear_modulus_bounds_GPa": [37.7, 47.3], "universal_anisotropy_index": 1.8, "bulk_over_shear_modulus": 2.15, "young_moduli_along_x_y_z_GPa": [73.3, 135, 81.5], "linear_compressibilities_along_x_y_z_per_TPa": [6.68, 0.15, 7.14], "longitudinal_sound_speed_km_per_s": 4.91, "transverse_sound_speed_km_per_s": 2.63, "mean_sound_speed_km_per_s": 2.94, "debye_temperature_K": 345, "minimum_lattice_thermal_conductivity_W_per_m_K": 0.88}, "structure": {"cell": {"a": 6.135, "b": 4.114, "c": 6.7, "beta": 105.23}, "sites": [["La", "2e", 0.0231, 0.25, 0.2475], ["In", "2e", 0.4919, 0.25, 0.6941], ["O", "2e", 0.1468, 0.25, 0.6531], ["O", "2e", 0.4504, 0.25, 0.3567], ["O", "2e", 0.8125, 0.25, 0.9005]], "relaxed_in": "r²SCAN", "starting_structure": "a calculated one from the Alexandria database"}, "ground_state": {"method": "r²SCAN", "program": "dft", "energy_above_hull_meV_per_atom": 82, "magnetic_order": "none"}, "notes_on_the_results": {"notes": ["The crystal is so anisotropic that its polycrystal's bulk modulus, and what follows from that, is only a rough guide.", "The remaining notes are on the crystal's structure and ground state.", "The crystal lies 82 meV per atom above another structure of this formula, a measured one (COD 2013696) in space group Pnma."]}, "run_times": {"this_property": ["r²SCAN relaxation in a fixed cell for the elastic constants, 9 runs (10 atoms, 120 k-points): from 8 s to 19 s (both of those: 5 steps) on 16 vCPUs, summing to 1.8 min."]}}